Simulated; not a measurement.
{"formula": "CrAs", "space_group": "P6_3/mmc", "property": "relaxed structure and ground state", "method": {"name": "vdW-DF2", "program": "VASP 6.6.1", "in_general": "The crystal is relaxed with density functional theory in VASP, a plane-wave PAW code, using vdW-DF2, a nonlocal van der Waals functional, with spin. DFT starts from a learned potential's guess (PET-MAD or PET-OMat) where that lies near the starting structure, and from the starting structure too where the guess goes far. A few collinear magnetic orders are tried wherever a moment survives, and the relaxation keeps the starting symmetry unless such an order lowers it. All this is at 0 K, for perfectly ordered crystals, without zero-point energy, spin–orbit coupling or a Hubbard U. VASP gives the energies, forces and stresses, and our own optimiser moves the atoms and the cell, with the stress corrected for the finite cutoff.", "caveats": ["This functional's exchange is a GGA's, which makes a magnetic insulator's gap far too narrow, or closes it. In our test rev-vdW-DF2 gave NiCl₂ 1.0 eV, where HSE06 gave 4.2."]}, "notes": ["This functional's exchange is a GGA's, which makes a magnetic insulator's gap far too narrow, or closes it. In our test rev-vdW-DF2 gave NiCl₂ 1.0 eV, where HSE06 gave 4.2."], "structure": {"cell": {"a": 3.883, "c": 5.527}, "sites": [["Cr", "2a", 0, 0, 0], ["As", "2c", "1/3", "2/3", 0.25]], "relaxed_in": "vdW-DF2", "starting_structure": "a measured one from the Crystallography Open Database", "before_relaxation": {"space_group": "Pnma", "cell": {"a": 5.741, "b": 3.486, "c": 6.222}, "sites": [["Cr", "4c", 0.01, 0.25, 0.19], ["As", "4c", 0.2, 0.25, 0.58]]}}, "values": {"volume_Å3_per_atom": 18.04, "density_g_per_cm3": 5.84, "formation_energy_eV_per_atom": -0.095, "band_gap_eV": 0.0, "magnetic_order": "antiferromagnetic", "net_spin_moment_μB_per_formula_unit": 0.0, "largest_atomic_spin_moment_μB": 2.61}, "measured": ["The calculation began from the structure of COD 9008929 (Wyckoff, Crystal Structures, volume 1, 1963)."], "notes_on_the_results": {"notes": ["Relaxed CrAs: space group P6_3/mmc, 4 atoms in the primitive cell, 18.04 Å³ per atom, 5.84 g/cm³", "The crystal began in space group Pnma with 8 atoms in the primitive cell, and ended within 0.03 Å of this higher symmetry.", "Neighbours: Cr has 6 As at 2.63 Å and 2 Cr at 2.76 Å [CrAs₆ octahedron, angles 85 to 95°]. As has 6 Cr at 2.63 Å.", "Formation energy: −0.095 eV per atom, from antiferromagnetic bcc Cr (space group Im-3m) and grey As (space group R-3m).", "Magnetism: antiferromagnetic, with no net moment. Spins are opposed in all of the Cr–Cr pairs at 2.76 Å and in none at 3.88 Å. The spins form alternating (001) layers, 2.8 Å apart. The moments within atomic spheres, whose radii are about 0.4 of each atom's shortest bond and so grow with it, are Cr ±2.61 μB.", "This is the lowest state found from 28 collinear starts. On one structure close to the final one, rougher runs with fewer k-points give the states these energies in meV per Cr, by the share of Cr–Cr pairs that are opposed: this order (all at 2.76 Å and none at 3.88 Å), −105; all at 2.76 Å and 2/3 at 3.88 Å, −42; parallel, 0; half at 2.76 Å and 2/3 at 3.88 Å, +4.7. With each relaxed and with the full k-points, this state lies 55 meV per Cr below parallel spins. The list leaves out further states, from +84 up.", "Band gap (vdW-DF2): none, so it is a metal. The density of states at the Fermi level, averaged over about 0.1 eV, is 0.39 per eV per atom."]}, "run_times": {"this_calculation": ["VASP, vdW-DF2 single point, 23 runs: from 59 s (8 atoms, 168 k-points, light settings) to 4.8 min (4 atoms, 1,568 k-points, spin-polarised) on 16 vCPUs, summing to 48 min.", "VASP, vdW-DF2 single point, 15 runs (16 atoms, spin-polarised): from 2.8 min (96 k-points, light settings) to 11 min (105 k-points, light settings) on 32 vCPUs, summing to 83 min.", "The learned potential PET-OMat, finite-difference Hessian to precondition DFT's relaxation, 11 runs: from 8 s (8 atoms) to 12 s (16 atoms) on 4 vCPUs, summing to 1.8 min.", "VASP, vdW-DF2 relaxation, 6 runs (8 atoms, spin-polarised): from 10 min (144 k-points, 4 steps) to 20 min (144 k-points, 8 steps) on 16 vCPUs, summing to 91 min.", "VASP, vdW-DF2 relaxation, 5 runs (16 atoms, spin-polarised): from 17 min (72 k-points, 3 steps) to 30 min (72 k-points, 7 steps) on 32 vCPUs, summing to 1.9 h.", "VASP, vdW-DF2 single point with band energies (4 atoms, 1,568 k-points, bands at 401 k-points, spin-polarised): 6.4 min on 16 vCPUs (Intel Xeon).", "Together these used 143 vCPU-hours."]}}